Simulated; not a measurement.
{"formula": "Ba2ScCl7", "space_group": "P2_1/c", "property": "refractive index and optical absorption", "method": {"name": "r²SCAN+rVV10 by independent particles, moved to HSE06's gap, without excitons, local fields, phonons or spin–orbit coupling", "program": "dft", "known_error": "In our tests on 54 crystals with direct gaps over 1.2 eV, it missed the refractive index measured below the gap by 3% on average, while Abbe numbers were about a quarter too high, and absorption near the edge was often only half the measured."}, "notes": ["The onsets rest on HSE06's gap, which is too narrow in such halides, and leave out excitons, which lower a real edge and so take back part of that error. In our tests on five, that gap lay from 1.5 eV under the measured edge of absorption to 0.3 above it.", "The remaining notes are on the crystal's structure and ground state.", "The gap of a halide in r²SCAN+rVV10 is typically 25 to 35% too narrow, by our tests."], "values": {"refractive_index_at_long_wavelengths": 1.79, "electronic_permittivity": 3.22, "refractive_index_at_589_nm": 1.83, "refractive_index_at_589_nm_by_polarisation": {"at 36° from a": 1.81, "at 42° from c": 1.83, "along b": 1.83}, "birefringence_at_long_wavelengths": 0.024, "birefringence_at_589_nm": 0.025, "abbe_number": 38, "onset_of_direct_absorption_at_1_per_μm_eV": 5.32, "onset_above_band_gap_eV": 0.19, "onset_of_direct_absorption_at_10_per_μm_eV": 5.67, "direct_absorption_at_589_nm_per_μm": 0, "efficiency_of_an_ideal_solar_cell_0.5_μm_thick_by_direct_absorption_percent": 0.0}, "structure": {"cell": {"a": 6.865, "b": 13.419, "c": 11.985, "beta": 95.67}, "sites": [["Ba", "4e", 0.2381, 0.1621, 0.0093], ["Ba", "4e", 0.2394, 0.5748, 0.1319], ["Sc", "4e", 0.2971, 0.6313, 0.7041], ["Cl", "4e", 0.0291, 0.7438, 0.7357], ["Cl", "4e", 0.0397, 0.5002, 0.6545], ["Cl", "4e", 0.1275, 0.1237, 0.5224], ["Cl", "4e", 0.2721, 0.6949, 0.5077], ["Cl", "4e", 0.3753, 0.563, 0.8901], ["Cl", "4e", 0.4574, 0.0098, 0.8585], ["Cl", "4e", 0.4527, 0.2335, 0.2586]], "relaxed_in": "r²SCAN+rVV10", "starting_structure": "a calculated one from the Materials Project"}, "ground_state": {"method": "r²SCAN+rVV10", "program": "dft", "energy_above_hull_meV_per_atom": 8, "magnetic_order": "none"}, "notes_on_the_results": {"notes": ["Every transition is moved up by 1.12 eV, which makes the least direct gap 5.14 eV, as in HSE06. That is also its band gap, to within 0.02 eV.", "The transition across r²SCAN+rVV10's least direct gap, at Γ, is forbidden or nearly so: its Kane energy 2|p|²/m is under 0.01 eV. The first transition at that point whose mean Kane energy is 1 eV or more lies 0.55 eV higher.", "The polarisations' onsets lie close together: their spread, from where one reaches 1 per μm to where all do, is 0.08 eV.", "Up to 12 eV, the mean ε₂, smoothed by 0.1 eV, has peaks of 2.0 at 6.0 eV and 4.8 at 9.1 eV."]}, "run_times": {"this_property": ["HSE06 single point with band energies (40 atoms, 6 k-points, bands at 7 k-points): 39 s on 32 vCPUs (Intel Xeon).", "r²SCAN+rVV10 single point with independent-particle optics (40 atoms, 20 k-points, 415 bands, k·p interpolation between the k-points): 1.7 min on 16 vCPUs (Intel Xeon).", "r²SCAN+rVV10 single point with independent-particle optics (40 atoms, 20 k-points, 1 k-point for the optics, 155 empty bands): 73 s on 16 vCPUs (Intel Xeon).", "Together these used 67 vCPU-minutes."]}}